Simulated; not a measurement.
{"formula": "RbPbPrBr6", "space_group": "P-31c", "property": "refractive index and optical absorption", "method": {"name": "r²SCAN+rVV10 by independent particles, moved to HSE06's gap, without excitons, local fields, phonons or spin–orbit coupling", "program": "our DFT code", "known_error": "We have no test with 4f electrons held in the core, and in our tests on 54 other crystals with direct gaps over 1.2 eV, it missed the refractive index measured below the gap by 3% on average."}, "notes": ["The 4f electrons of Pr are held in the core, so every transition from or to them is missing, and the real crystal can absorb light below these onsets.", "The onsets share the error of HSE06's gap. In our tests on ten halides of Tl or Pb, HSE06 without spin–orbit coupling missed the measured gap by 0.3 eV on average, either way.", "In our tests on five halides of Tl or Pb, HSE06's gap with the coupling was 0.4 to 1.0 eV narrower than the measured one.", "Coordinates of k are in the reciprocal axes of the conventional cell.", "The remaining notes are on the crystal's structure and ground state.", "Pr is calculated as trivalent, with its 4f electrons held in the core, so their moment and levels are left out. Its PAW file is pslibrary's, regenerated with an added f projector that was set by agreement with VASP.", "The gap in r²SCAN+rVV10 is usually too narrow, but the 4f levels that are left out, above all Pr's and Tb's, can really lie inside a wide gap, and make the real one narrower still.", "With spin–orbit coupling a gap in r²SCAN+rVV10 is usually too narrow, so it needn't be nearer the real one than the gap without.", "The ground state's values with spin–orbit coupling are our DFT code's without it, plus the changes that VASP finds in r²SCAN, since our DFT code can't add it with our PAW files that hold 4f electrons in the core."], "caution": "Some of these results are doubtful; see the notes after them.", "structure": {"cell": {"a": 7.73, "c": 13.893}, "sites": [["Rb", "2b", 0, 0, 0], ["Pb", "2c", "1/3", "2/3", 0.25], ["Pr", "2d", "2/3", "1/3", 0.25], ["Br", "12i", 0.0098, 0.3771, 0.6282]], "relaxed_in": "r²SCAN+rVV10", "starting_structure": "a calculated one from the Alexandria database"}, "values": {"refractive_index_at_long_wavelengths": 1.86, "electronic_permittivity": 3.44, "refractive_index_at_589_nm": 1.91, "refractive_index_at_589_nm_by_polarisation": {"across c": 1.93, "along c": 1.88}, "birefringence_at_long_wavelengths": 0.037, "birefringence_at_589_nm": 0.045, "abbe_number": 21, "onset_of_direct_absorption_at_1_per_μm_eV": 4.94, "onset_above_band_gap_eV": 0.01, "onset_of_direct_absorption_at_10_per_μm_eV": 4.94, "direct_absorption_at_589_nm_per_μm": 0, "efficiency_of_an_ideal_solar_cell_0.5_μm_thick_by_direct_absorption_percent": 0.0}, "ground_state": {"method": "r²SCAN+rVV10", "program": "our DFT code", "energy_above_hull_meV_per_atom": 69, "magnetic_order_without_4f_moments": "none"}, "notes_on_the_results": {"notes": ["Every transition is moved up by 0.58 eV, which makes the least direct gap 4.94 eV, as in HSE06. That is also its band gap, to within 0.02 eV.", "The transition across r²SCAN+rVV10's least direct gap, at a point near k = (0.31, 0.24, 0.22), is allowed: its Kane energy 2|p|²/m is 1.55 eV, as a mean over polarisations (2.3 across c and 0.03 along c). Several states lie at each end, and the Kane energy is summed over those at one end.", "Up to 12 eV, the mean ε₂, smoothed by 0.1 eV, has peaks of 4.4 at 5.0 eV, 7.1 at 6.4 eV and 4.2 at 8.0 eV.", "Spin–orbit coupling, which is left out, narrows the least direct gap by an estimated 0.64 eV, and may move the onsets by as much.", "The remaining notes are on the crystal's structure and ground state.", "The ground state's band edges weren't searched for again with spin–orbit coupling, so its gap with that may be too wide."]}, "run_times": {"this_property": ["Our DFT code, HSE06 single point with band energies (18 atoms, 12 k-points, bands at 5 k-points): 2.0 min on 16 vCPUs (AMD EPYC).", "Our DFT code, r²SCAN+rVV10 single point with independent-particle optics (18 atoms, 32 k-points, 206 bands, k·p interpolation between the k-points): 2.9 min on 4 vCPUs (Intel Xeon).", "Our DFT code, r²SCAN+rVV10 single point with independent-particle optics (18 atoms, 32 k-points, 1 k-point for the optics, 65 empty bands): 87 s on 4 vCPUs (Intel Xeon).", "Together these used 49 vCPU-minutes."]}}